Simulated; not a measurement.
{"formula": "SrCu3Sn4O12", "space_group": "Im-3", "property": "band gap", "method": {"name": "HSE06, without phonons or spin–orbit coupling, but for the values that name the coupling", "program": "dft", "known_error": "In our tests on nine magnetic oxides of copper, HSE06's gap was always wider than the measured one, by 1.4 eV on average."}, "notes": ["Excitations within a partly filled d shell can absorb light far below this gap.", "That is with the moments along c, and is only an estimate, since a magnet's band edges may be other states in the two methods.", "The remaining notes are on the crystal's structure and ground state.", "r²SCAN can choose the wrong magnetic order, or give one to a crystal that really has none."], "structure": {"cell": {"a": 7.696}, "sites": [["Sr", "2a", 0, 0, 0], ["Cu", "6b", 0, 0.5, 0.5], ["Sn", "8c", 0.25, 0.25, 0.25], ["O", "24g", 0, 0.1726, 0.3097]], "relaxed_in": "r²SCAN", "starting_structure": "a calculated one from the Materials Project"}, "values": {"band_gap_eV": 3.08, "gap_type": "direct", "valence_top_at": "Γ", "conduction_bottom_at": "Γ", "least_direct_gap_eV": 3.08, "band_gap_with_spin_orbit_eV": 3.08, "sizes_of_the_largest_moments_within_atomic_spheres_μB": {"Cu": 0.75}}, "ground_state": {"method": "r²SCAN", "program": "dft", "energy_above_hull_meV_per_atom": 23, "band_gap_eV": 1.68, "band_gap_with_spin_orbit_eV": 1.68, "magnetic_order": "ferromagnetic"}, "notes_on_the_results": {"notes": ["Both edges belong to the majority spin.", "Spin–orbit coupling doesn't change the gap in r²SCAN on this structure, and so is taken not to change HSE06's."]}, "run_times": {"this_property": ["HSE06 single point (20 atoms, 32 k-points, spin-polarised): 89 s on 16 vCPUs (Intel Xeon)."]}}